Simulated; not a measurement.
{"formula": "La4PN2Te2", "space_group": "C2/m", "property": "refractive index and optical absorption", "method": {"name": "r²SCAN+rVV10 by independent particles, moved to HSE06's gap, without excitons, local fields, phonons or spin–orbit coupling", "program": "dft", "known_error": "We have no test on magnets, and in our tests on 54 other crystals with direct gaps over 1.2 eV, it missed the refractive index measured below the gap by 3% on average."}, "notes": ["In a magnet one shift for all transitions is crude, and those within an ion's own shell, which colour many such crystals, are missing. If p, d or f levels of Te form a band edge, spin–orbit coupling mixes them, which can brighten a weak or forbidden transition, though not one that parity forbids. r²SCAN+rVV10 misplaces the f levels of La, so the transitions from or to them are unreliable.", "Spin–orbit coupling, which is left out, narrows the band gap by an estimated 0.06 eV, and may move the onsets by as much.", "The onsets share the error of HSE06's gap. We have no test on such magnets, and in our tests on 44 magnetic insulators of 3d metals HSE06 missed the measured gap by 0.7 eV on average.", "The remaining notes are on the crystal's structure and ground state.", "Where the moments lie on non-metals, the gap in r²SCAN+rVV10 can be far narrower than a hybrid functional's.", "r²SCAN+rVV10 can choose the wrong magnetic order, or give one to a crystal that really has none."], "caution": "Some of these results are doubtful; see the notes after them.", "structure": {"cell": {"a": 16.294, "b": 4.23, "c": 7.539, "beta": 111.5}, "sites": [["La", "4i", 0.2135, 0, 0.1588], ["La", "4i", 0.4604, 0, 0.2325], ["P", "2a", 0, 0, 0], ["N", "4i", 0.3238, 0, 0.0177], ["Te", "4i", 0.1278, 0, 0.5212]], "relaxed_in": "r²SCAN+rVV10", "starting_structure": "a calculated one from the Alexandria database"}, "values": {"refractive_index_at_long_wavelengths": 3.32, "electronic_permittivity": 11.0, "refractive_index_at_589_nm": 2.71, "refractive_index_at_589_nm_by_polarisation": {"nearly perpendicular to the ab plane": 2.38, "along b": 2.8, "at 6° from a": 3.0}, "birefringence_at_long_wavelengths": 0.76, "birefringence_at_589_nm": 0.62, "abbe_number": null, "onset_of_direct_absorption_at_1_per_μm_eV": 0.85, "onset_above_band_gap_eV": 0.08, "onset_of_direct_absorption_at_10_per_μm_eV": 0.92, "direct_absorption_at_589_nm_per_μm": 16, "efficiency_of_an_ideal_solar_cell_0.5_μm_thick_by_direct_absorption_percent": 23.5}, "ground_state": {"method": "r²SCAN+rVV10", "program": "dft", "energy_above_hull_meV_per_atom": 111, "magnetic_order": "antiferromagnetic"}, "notes_on_the_results": {"notes": ["Every transition is moved up by 0.32 eV, which makes the least direct gap 0.78 eV, as in HSE06. That is also its band gap, to within 0.02 eV.", "The transition across r²SCAN+rVV10's least direct gap is forbidden or nearly so: its Kane energy 2|p|²/m is under 0.01 eV. The first transition at that point whose mean Kane energy is 1 eV or more lies 2.49 eV higher.", "The polarisations' onsets lie close together: their spread, from where one reaches 1 per μm to where all do, is 0.02 eV.", "Up to 8 eV, the mean ε₂, smoothed by 0.1 eV, has peaks of 6.2 at 1.0 eV, 7.4 at 1.7 eV and 12 at 4.8 eV.", "Light of 589 nm lies above the direct gap, so the index there is the real part of a complex one, which we haven't tested and which can change fast with the wavelength. The mean index rises by 0.1308 from 656 to 486 nm, for an Abbe number of 13.1, which doesn't count, since the crystal absorbs at or near those wavelengths.", "Sunlight (AM1.5G) offers 56.4 mA/cm² above the band gap of 0.77 eV, of which a film 500 nm thick on a mirror, with no reflection at its front, absorbs 52.5. With only the radiative loss of a perfect absorber with that gap, a film's efficiency would be 23.5%."]}, "run_times": {"this_property": ["HSE06 single point with band energies (18 atoms, 18 k-points, bands at 10 k-points, spin-polarised): 62 s on 16 vCPUs (AMD EPYC).", "r²SCAN+rVV10 single point with independent-particle optics (18 atoms, 216 k-points, 274 bands, k·p interpolation between the k-points, spin-polarised): 2.8 min on 16 vCPUs (AMD EPYC).", "r²SCAN+rVV10 single point with independent-particle optics (18 atoms, 216 k-points, 1 k-point for the optics, 120 empty bands, spin-polarised): 2.0 min on 16 vCPUs (AMD EPYC).", "Together these used 94 vCPU-minutes."]}}